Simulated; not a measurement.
{"formula": "Zn2SnO4", "space_group": "Imma", "property": "point defect", "of": {"defect": "Sn vacancy"}, "method": {"name": "HSE06 supercell at one k-point, with the atoms held where r²SCAN left them after a search in PBEsol, and corrected for its size", "program": "VASP 6.6.1, with our DFT code for the band gap and the permittivities, and pydefect 0.10.1 for the correction", "known_error": "This sort of defect wasn't checked systematically, but donors' levels deeper than 0.1 eV were 0.3 eV from measured ones on average, and anion vacancies' 0.5 eV; it binds localised holes less deeply than our study in r²SCAN, by up to 2 eV in the widest gaps."}, "notes": ["Charges from +2 to −4 were calculated, in a supercell of 84 atoms whose images lie 10.5 Å apart. There, at one mean-value k-point, away from Γ, VASP relaxed 60 defect structures with PBEsol, and then, with r²SCAN, the best at each charge that the defect held. A relaxation stops, often at its first step in the second functional, once it is predicted to gain under 4 meV more in the first or 8 meV in the second, and that gain is counted. One that runs out of steps may have up to 50 meV left. The size correction (after Kumagai and Oba) uses a static permittivity of 10.7 to 11.2 by axis.", "The remaining notes are on the crystal's structure and ground state.", "The gap of an oxide of Zn, Cd, In or tetravalent Sn in r²SCAN is often half the real one."], "caution": "Some of these results are doubtful; see the notes after them.", "values": {"stable_charges": null, "transition_levels": null}, "structure": {"cell": {"a": 5.996, "b": 6.236, "c": 8.672}, "sites": [["Zn", "4c", 0.25, 0.25, 0.25], ["Zn", "4e", 0, 0.25, 0.641], ["Sn", "4a", 0, 0, 0], ["O", "8h", 0, 0.0168, 0.2348], ["O", "8i", 0.2332, 0.25, 0.0008]], "relaxed_in": "r²SCAN", "starting_structure": "a calculated one from the Materials Project"}, "ground_state": {"method": "r²SCAN", "program": "our DFT code", "energy_above_hull_meV_per_atom": 19, "magnetic_order": "none"}, "notes_on_the_results": {"notes": ["VASP then ran HSE06 on eight of the defect's structures and on the perfect cell, with the atoms held. Those are the states that were stable in r²SCAN or might become so, and the hybrid hasn't tested any other charge. The valence-band top is the perfect cell's highest level, moved by r²SCAN's step from its k-point to the true top, and the gap of 2.8 eV is HSE06's by our DFT code. These values leave out spin–orbit coupling, which hardly changes the ground state's gap.", "Its levels in HSE06 aren't settled, since not every run finished soundly.", "Counting from the valence-band top, the study from r²SCAN's energies, in the same gap, has (+2/+1) at 0.07 eV; (+1/0) at 0.70 eV; (0/−1) at 1.17 eV; (−1/−2) at 1.27 eV; (−2/−3) unsettled at 2.09 eV; (−3/−4) at 2.66 eV. That study's energy at a charge of −3 isn't plain r²SCAN's, whose self-interaction tends to spread a carrier. The trapped hole's energy is taken from its orbital, as calculated in the same structure without that carrier. Not all of that study's levels are settled.", "These further numbers aren't settled. By HSE06's own states, at +2, +1, 0, −2, −3 and −4, (+1/0) lies 0.70 eV above the valence-band top, (0/−2) lies 1.31 eV above the valence-band top, (−2/−3) lies 0.59 eV below the conduction-band bottom and (−3/−4) lies 0.31 eV below the conduction-band bottom.", "The remaining notes are on the crystal's structure and ground state.", "Learned potentials relaxed some other structures of this formula and put them higher, and DFT didn't calculate them, so one may still be lower."]}, "run_times": {"this_property": ["Our DFT code, r²SCAN single point (14 atoms, 4×4×4 k-mesh): 7 s on 4 vCPUs (AMD EPYC).", "Our DFT code, HSE06 single point (14 atoms, 4×4×4 k-mesh): 36 s on 16 vCPUs (AMD EPYC).", "Our DFT code, r²SCAN single point with band energies (14 atoms, 5×5×5 k-mesh, bands at 4 k-points): 9 s on 4 vCPUs (AMD EPYC).", "Our DFT code, r²SCAN DFPT Γ-point phonons, permittivity and Born charges with their ground state (14 atoms, 5×5×5 k-mesh, further k-points of its own for the field's response): 59 s on 16 vCPUs (AMD EPYC).", "pydefect, finite-size charge corrections, 65 runs: 2 to 4 s each on 4 vCPUs, summing to 2.7 min.", "Its runs, timed or not, include those on the perfect crystal, and the semilocal search for the defect's structures."]}}